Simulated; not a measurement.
{"formula": "Cs3TaTe4", "space_group": "I-43m", "property": "spin–orbit splittings at the band edges", "method": {"name": "r²SCAN with spin–orbit coupling", "program": "dft", "known_error": "In our tests on 11 semiconductors with no atom heavier than tellurium, r²SCAN's split-off energies were typically 5% under the measured ones (in Carrier and Wei, arXiv:cond-mat/0403409), while its gaps are usually too narrow, and its spin splittings have had only one test against measurement (Sakano et al., arXiv:1205.3005)."}, "notes": ["The bands, and so the gap, were made self-consistent with spin–orbit coupling, with no atom moved.", "Coordinates of k are in the reciprocal axes of the conventional cell.", "The remaining notes are on the crystal's structure and ground state.", "The gap in r²SCAN+rVV10 is typically 20 to 30% too narrow, by our tests.", "With spin–orbit coupling a gap in r²SCAN+rVV10 is usually too narrow, so it needn't be nearer the real one than the gap without."], "caution": "The crystal's structure or ground state is in some doubt; see the notes after the results.", "values": {"r²SCAN_gap_without_the_coupling_eV": 1.82, "r²SCAN_gap_with_the_coupling_eV": 1.67, "valence_top_at": "near k = (0.98, 0.02, 0)", "conduction_bottom_at": "near k = (0.98, 0.02, 0)", "valence_split_off_energy_eV": 0.4, "valence_spin_splitting_meV": 1, "conduction_spin_splitting_meV": 3}, "structure": {"cell": {"a": 9.079}, "sites": [["Cs", "6b", 0, 0.5, 0.5], ["Ta", "2a", 0, 0, 0], ["Te", "8c", 0.1667, 0.1667, 0.1667]], "relaxed_in": "r²SCAN+rVV10", "starting_structure": "a calculated one, made by putting other elements into a structure from the Materials Project or the Crystallography Open Database and relaxing it with the learned potential PET-OMat"}, "ground_state": {"method": "r²SCAN+rVV10", "program": "dft", "energy_above_hull_meV_per_atom": 62, "magnetic_order": "none"}, "notes_on_the_results": {"notes": ["Without the coupling, the valence edge at H is a threefold level. With it, the edge there is fourfold, counting spins, and a twofold level lies 397 meV lower, which is the split-off energy.", "Without the coupling, the conduction edge isn't a threefold level that lies clear of the other bands, so it gets no split-off energy.", "Spins at the valence edge: the band's two branches lie within 1 meV of each other. At H the level is fourfold, or nearly, so no one linear coefficient describes it.", "Spins at the conduction edge: the band's two branches lie 2.6 meV apart. The edge lies 0.020 Å⁻¹ from H, where time reversal makes them meet, and 1.5 meV lower than the band there. At H the level is fourfold, or nearly, so no one linear coefficient describes it. In the directions that were tried, a step of 0.004 Å⁻¹ parts the two levels nearest the gap as an α of up to 0.06 eV Å would, which doesn't count.", "The remaining notes are on the crystal's structure and ground state.", "The crystal lies 62 meV per atom above another structure of this formula, one built by analogy with a form of Cs₃TaO₄, in space group Pnma."]}, "run_times": {"this_property": ["r²SCAN single point, 2 runs (8 atoms): 9 s (3×3×3 k-mesh) and 15 s (5×5×5 k-mesh) on 4 vCPUs (Intel Xeon).", "r²SCAN single point with band energies, 2 runs (8 atoms, 3×3×3 k-mesh): 6 s (bands at 2 k-points) and 17 s (bands at 20 k-points) on 4 vCPUs (Intel Xeon).", "r²SCAN+SOC single point with band energies (8 atoms, 3×3×3 k-mesh, with a search for the band edges over many further k-points): 46 s on 16 vCPUs (Intel Xeon).", "Together these used 15 vCPU-minutes."]}}